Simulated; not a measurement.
{"formula": "IrPd2Pt", "space_group": "P4mm", "property": "optical response and colour of a metal", "method": {"name": "r²SCAN", "program": "dft", "known_error": "In our tests on 21 metals, its reflectance near 633 nm missed the measured one by 4 percentage points in the median, but by 19 to 28 in copper, TiN and AuAl₂, and in an earlier test by 38 in VN."}, "notes": ["The spectrum is that of independent particles, without local fields or spin–orbit coupling. The free electrons' damping isn't calculated, but taken as 0.1 eV. The transitions between bands are smeared by 0.1 eV, and their lifetimes, which would smooth peaks and dips, are left out.", "A reflectance is a flat surface's at normal incidence, and the colour is that of its mirror reflection in daylight. They and ε are means over polarisations. The film is free-standing and has that mean ε, and the sunlight is AM1.5G. The sphere is far smaller than the wavelength, and a value for a range is a mean over photon energy.", "These are the figures of the magnetic order that is given, and can change much with that order. The plasma energy and colour can be far off if the moments are false.", "The lowest plasmon is taken as the first energy at which ε₁ rises through zero with an ε₂ under 2, or under 5 if that zero is sharp.", "The remaining notes are on the crystal's structure and ground state.", "The magnetic orders were compared without spin–orbit coupling, which is strong on Ir, and can change which is lowest."], "caution": "The crystal's structure or ground state is in some doubt; see the notes after the results.", "structure": {"cell": {"a": 2.764, "c": 7.763}, "sites": [["Ir", "1a", 0, 0, 0], ["Pd", "1a", 0, 0, 0.5004], ["Pd", "1b", 0.5, 0.5, 0.7567], ["Pt", "1b", 0.5, 0.5, 0.2428]], "relaxed_in": "r²SCAN", "starting_structure": "a calculated one from the Alexandria database"}, "values": {"unscreened_plasma_energy_of_free_electrons_eV": 6.02, "least_unscreened_plasma_energy_over_polarisations_eV": 5.57, "polarisation_of_plasmon_and_onset": "across c", "lowest_plasmon_eV": null, "interband_onset_eV": null, "reflectance_percent": {"450 nm": 73, "550 nm": 77, "633 nm": 78, "650 nm": 79}, "permittivity_at_633_nm": {"ε1": -26, "ε2": 25}, "interband_ε2": {"0.5 eV": 187, "0.75 eV": 114, "1 eV": 76, "1.25 eV": 49, "1.5 eV": 36, "2 eV": 24, "3 eV": 12, "5 eV": 4.6}, "plasmonic_quality_−ε1/ε2_at_633_nm": 1.0, "colour_CIELAB": {"L*": 90, "a*": 0, "b*": 3, "C*": 3}, "sunlight_absorbed_by_an_opaque_piece_percent": 20, "daylight_through_a_10_nm_film_percent": 15, "width_of_hyperbolic_range_eV": 0.0, "absorption_of_a_small_sphere_in_water_um2_per_um3": {"400 to 700 nm": 9.9, "700 to 1350 nm": 1.8}, "mean_interband_ε2_from_800_to_2500_nm": 82}, "ground_state": {"method": "r²SCAN", "program": "dft", "energy_above_hull_meV_per_atom": 88, "magnetic_order": "ferromagnetic", "kind_of_order_is_decided_in_this_method": false}, "notes_on_the_results": {"notes": ["The free electrons' plasma energy is 6.02 eV (6.2 across c and 5.6 along c). The plasmon is given for light polarised across c, where the crystal conducts best. That polarisation's ε₁ first rises through zero at 7.63 eV, but with an ε₂ of 2.9 that is too damped to count as a plasmon. With such a loss a zero counts only if its width is under a fifth of its energy, and this one's width is 6.24 eV. That polarisation has no plasmon up to 24 eV.", "For light polarised across c, the ε₂ of the transitions between bands is already over 1 at 0.3 eV, the lowest energy that is looked at, so no onset is given.", "The absorption of a small sphere of it in water has no strong, clear peak between 0.5 and 5 eV, but rises to 114 μm² per μm³ by 5 eV. The sphere's plasmon needs ε₁ near −3.5 and a small ε₂.", "From 7.43 eV to 7.62 eV, ε₁ is negative for one polarisation and positive for another. But to count as hyperbolic it has to be larger in size than ε₂ in both, and no such range is 0.05 eV wide. Within that stretch it comes nearest at 7.52 eV, where ε is −0.11 + 2.9i across c and 0.10 + 2.6i along c.", "The remaining notes are on the crystal's structure and ground state.", "The magnetic order is undecided, since the lowest states are too close to rank with confidence. DFT often gives a metal weak moments that the real one lacks, so this one's may not be real.", "Spin–orbit coupling takes the ground state's largest spin moment from 0.43 to 0.09 μB."]}, "run_times": {"this_property": ["r²SCAN single point with independent-particle optics (4 atoms, 3,468 k-points, 1,734-point k-mesh for the optics, 77 bands, k·p interpolation between the k-points, spin-polarised): 4.4 min on 4 vCPUs (AMD EPYC)."]}}